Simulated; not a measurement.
{"material": "amorphous Si₈₄Al₁₆ oxynitride with 59% N", "nominal_atomic_percent": {"Al": 6.44, "N": 35.23, "O": 24.49, "Si": 33.84}, "how_its_cells_were_made": "The learned potential PET-MAD-S 1.6 cooled 6 melts of about 98 atoms (starting temperature 3900 to 4100 K) at 86 to 91 K/ps, with its pressure corrected to DFT's, to 45% of their starting temperature, and then to 300 K in a few ps. VASP, in r²SCAN+rVV10 without spin, then relaxed each glass's atoms and volume at 0 K. Springs kept the hot anions from pairing. So fast a quench leaves more disorder than a real glass has, and the composition may really crystallise or unmix.", "cell": "Number 1 of 6. One cell's values scatter about the glass's.", "atoms_in_the_cell": {"Al": 6, "N": 34, "O": 24, "Si": 33}, "structure": {"method": "A learned potential's quench, last relaxed in r²SCAN+rVV10 by our DFT code.", "cubic_cell_side_angstrom": 10.369, "positions_angstrom": {"Al": [[3.77, 5.38, 9.16], [4.54, 2.1, 0.15], [7.15, 4.92, 9.0], [1.79, 3.71, 7.97], [4.5, 9.78, 5.05], [1.37, 6.35, 10.37]], "N": [[4.69, 7.93, 4.99], [5.19, 9.07, 1.42], [6.97, 7.66, 6.75], [4.07, 4.18, 0.3], [7.29, 7.93, 9.78], [7.8, 3.37, 8.29], [9.12, 5.57, 2.37], [9.89, 0.96, 1.65], [1.83, 7.78, 4.97], [2.99, 3.63, 2.8], [9.38, 1.51, 7.2], [2.25, 1.89, 7.56], [10.2, 6.87, 9.53], [0.56, 1.14, 9.49], [5.51, 0.36, 3.92], [0.06, 4.35, 7.7], [7.69, 3.49, 3.09], [2.8, 10.37, 5.3], [5.28, 6.69, 0.97], [6.89, 5.99, 4.29], [7.03, 4.74, 0.51], [5.32, 3.38, 4.67], [7.38, 1.79, 5.35], [3.01, 7.4, 10.2], [9.1, 7.43, 4.61], [2.09, 9.32, 8.3], [3.35, 5.54, 4.88], [8.27, 0.82, 9.76], [9.59, 1.39, 4.39], [9.08, 3.16, 0.44], [1.45, 5.45, 1.56], [9.55, 9.25, 8.43], [10.22, 7.24, 6.84], [2.61, 2.85, 5.09]], "O": [[8.95, 3.78, 5.62], [1.57, 2.89, 0.71], [3.39, 0.99, 9.8], [4.91, 8.48, 8.46], [7.26, 0.19, 1.85], [5.32, 4.73, 2.62], [8.29, 9.64, 5.89], [2.01, 5.0, 9.33], [0.46, 9.67, 6.22], [0.51, 9.54, 3.64], [3.19, 6.81, 7.61], [3.48, 4.39, 7.51], [5.38, 5.71, 6.4], [0.64, 5.6, 4.33], [0.35, 3.49, 3.17], [7.5, 7.71, 2.26], [6.12, 2.35, 9.93], [1.65, 1.26, 3.05], [8.25, 5.94, 8.14], [4.71, 1.23, 6.18], [3.21, 7.48, 2.66], [9.24, 9.01, 0.74], [4.83, 1.47, 1.71], [5.62, 5.96, 8.79]], "Si": [[4.01, 7.77, 1.27], [5.76, 1.72, 4.96], [1.79, 2.75, 3.59], [5.45, 5.02, 1.05], [7.7, 2.45, 9.71], [1.47, 9.45, 4.96], [6.27, 7.53, 8.4], [9.05, 8.17, 9.73], [3.31, 8.15, 8.66], [0.14, 0.67, 3.16], [3.29, 7.16, 4.27], [6.0, 6.9, 5.49], [8.53, 8.07, 6.12], [3.73, 3.93, 4.29], [9.85, 5.92, 8.12], [0.14, 2.11, 0.51], [2.52, 4.12, 1.25], [0.32, 6.95, 5.11], [0.34, 5.11, 2.8], [8.58, 0.14, 0.95], [6.39, 4.4, 3.78], [9.11, 3.28, 7.2], [5.64, 0.2, 2.23], [8.5, 2.74, 4.4], [6.47, 7.91, 1.01], [3.78, 5.65, 6.52], [9.52, 0.6, 8.64], [8.18, 6.69, 3.33], [3.01, 1.52, 6.09], [2.13, 0.76, 8.84], [8.71, 0.8, 5.78], [0.57, 8.78, 7.58], [8.29, 4.21, 1.55]]}}, "density": {"method": "The volume that VASP's r²SCAN+rVV10 gave after the learned potential's quench.", "known_error": "It was 4% from the measured density (root mean square) in 45 oxide glasses and dense films.", "g_per_cm3": 2.9}, "thermal_conductivity": {"method": "Calculated by the harmonic theory of Allen and Feldman, in r²SCAN+rVV10 without spin, by our plane-wave PAW DFT code. That relaxed the cell's atoms again at its volume, to 0.003 eV/Å, and found its force constants by perturbation theory, at 500 eV and Γ. They were interpolated to 4×4×4 wavevectors, with the long-ranged forces of the Born charges. A mode's diffusivity sums its couplings to the others by the heat flux, and we gave that sum's delta function a Gaussian's standard deviation of 1.8 meV, which is four spacings of the lower half of the modes. The modes have Bose–Einstein statistics, and the structure is frozen at every temperature. Anharmonicity, the long free paths of sound waves, any electrons' heat and a film's interfaces are left out.", "known_error": "It usually reads low, and it failed its check on films. For about 55 bulk oxide glasses at room temperature, it gave a median 0.8 of the measured value, and 0.65 to 1.1 for eight in ten. About a quarter of those were measured as diffusivities, which we multiplied by our own heat capacities. For 19 oxide and nitride films the median was 0.8 too, but that range was 0.5 to 1.6, and it predicted the changes between one laboratory's films no better than assuming none. In–Zn and In–Ga–Zn oxides read 0.45 to 0.75, and no oxide of Hf or Zr could be checked. Other temperatures are nearly unchecked, and the cold values can be much lower still, as Si₃N₄'s was at 100 K.", "cautions": ["Some of these results are doubtful; see the notes after them."], "at_300_k_w_per_m_k": 1.29, "along_x_y_and_z_at_300_k_w_per_m_k": [1.39, 1.23, 1.26], "by_temperature_w_per_m_k": {"100 K": 0.482, "150 K": 0.774, "200 K": 0.998, "250 K": 1.17, "300 K": 1.29, "400 K": 1.46, "500 K": 1.57, "600 K": 1.63}, "notes_on_the_results": {"cautions": ["In this cell, halving or doubling the Gaussian changes the value at 100 K by 14%."]}}, "dielectric_response": {"method": "Perturbation theory in r²SCAN+rVV10 by our DFT code, on a shifted 2×2×2 mesh, with the ions' part from the harmonic modes at Γ. One soft mode can dominate that part in a cell.", "known_error": "These weren't themselves checked against measurements. In 356 oxide cells both constants were a median 2% above those of a method in VASP, whose static constant erred by about 25% against measured oxides. That one was 1.6 to 1.8 times too high for five of nine films with much La or Zr, and only 0.4 to 0.6 of the four highest measured constants, those of Nb₂O₅, SrTa₂O₆, LaLuO₃ and a bismuth borate.", "electronic_dielectric_constant": 3.38, "static_dielectric_constant": 7.18, "mean_born_charges_e": {"Al": 2.79, "N": -2.28, "O": -1.94, "Si": 3.25}}, "run_times": ["r²SCAN+rVV10 relaxation, perturbation theory with a field and Allen–Feldman sums in our DFT code (97 atoms): 348 s on 16 vCPUs (AMD EPYC)."]}